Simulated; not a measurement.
{"formula": "Ca5Ir2Zn5", "space_group": "C2/m", "property": "plasma frequency and Fermi velocity", "method": {"name": "r²SCAN", "program": "The DFT code and BoltzTraP2 26.3.1", "known_error": "In our tests on 28 metals, its plasma frequencies missed the measured ones by 13% in the median and were mostly too high, most of all in the magnets Fe and FeSn, at 1.7 and 2.6 times the measured."}, "notes": ["BoltzTraP2 interpolated the bands from 4212 irreducible k-points. The sums over the Fermi surface are at 300 K, without spin–orbit coupling. The plasma frequency is Drude's, unscreened. All electrons are taken to have one mean free path λ, which isn't calculated. Correlations that make electrons heavier are left out."], "values": {"plasma_frequency_eV": 3.06, "rms_fermi_velocity_1e5_m_per_s": 4.28, "resistivity_times_mean_free_path_1e-16_ohm_m2": 25.3, "lowest_plasma_frequency_eV": 2.52, "highest_plasma_frequency_eV": 3.43, "resistivity_times_mean_free_path_along_best_axis_1e-16_ohm_m2": 21.1, "resistivity_times_mean_free_path_along_worst_axis_1e-16_ohm_m2": 36.5}, "structure": {"cell": {"a": 15.506, "b": 4.165, "c": 11.461, "beta": 130.87}, "sites": [["Ca", "2a", 0, 0, 0], ["Ca", "4i", 0.2969, 0, 0.4195], ["Ca", "4i", 0.3818, 0, 0.181], ["Ir", "4i", 0.3913, 0, 0.7448], ["Zn", "2c", 0, 0, 0.5], ["Zn", "4i", 0.0634, 0, 0.326], ["Zn", "4i", 0.2862, 0, 0.8371]], "relaxed_in": "r²SCAN", "starting_structure": "a calculated one from the Alexandria database"}, "ground_state": {"method": "r²SCAN", "program": "dft", "energy_above_hull_meV_per_atom": 79, "magnetic_order": "none"}, "notes_on_the_results": {"notes": ["The plasma frequency is 3.43 eV along b, 3.17 at 12° from the normal to the bc plane and 2.52 at 12° from c, with a root mean square of 3.06. On their own k-mesh, these sums have 0.46 states per eV and atom at the Fermi level.", "The resistivity times λ is 21.1 × 10⁻¹⁶ Ω m² along b, 22.9 at 11° from a and 36.5 at 11° from the normal to the ab plane, with a harmonic mean of 25.3."]}, "run_times": {"this_property": ["r²SCAN single point with band energies, 11 runs (12 atoms, 180 k-points): from 17 s (bands at 88 k-points) to 60 s (bands at 1,574 k-points) on 16 vCPUs (AMD EPYC), summing to 7.0 min.", "BoltzTraP2, band interpolation and Boltzmann transport, 4 runs (12 atoms): from 3 s (6 bands, 88 irreducible k-points) to 11 s (7 bands, 1,574 irreducible k-points) on 4 vCPUs (Intel Xeon), summing to 26 s.", "BoltzTraP2, band interpolation and Boltzmann transport (12 atoms, 7 bands, 4,212 irreducible k-points): 36 s on 32 vCPUs (AMD EPYC).", "Together these used 2.2 vCPU-hours."]}}